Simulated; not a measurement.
{"formula": "HoCuS2", "space_group": "Pnma", "property": "point defect", "of": {"defect": "interstitial Cu"}, "method": {"name": "r²SCAN supercell at one k-point, searched from several starting structures in PBEsol, corrected for its size, and set against HSE06's band edges", "program": "VASP 6.6.1, with our DFT code for the band edges and the permittivity, and pydefect 0.10.1 for the correction"}, "notes": ["Charges from +3 to −1 were calculated, in a supercell of 64 atoms whose images lie 10.0 Å apart. There, at one mean-value k-point, away from Γ, VASP relaxed eleven defect structures with PBEsol, and then, with r²SCAN, the best at each charge that the defect held. A relaxation stops, often at its first step in the second functional, once it is predicted to gain under 4 meV more in the first or 8 meV in the second, and that gain is counted. One that runs out of steps may have up to 50 meV left. The size correction (after Kumagai and Oba) uses a static permittivity of 13.4 to 16.3 by axis.", "Aligned by the mean electrostatic potential, HSE06's valence-band top lies 0.63 eV below r²SCAN's, and its conduction-band bottom 0.09 eV above r²SCAN's, whose gap is 1.90 eV with the supercell's settings. The 4f electrons of Ho are held in the core, so any band edge, level or trapping that they would bring is left out. Unless it is said below, a deep level stays put while those edges move, so its depth changes by that edge's shift.", "Where Cu has a partly filled d or f shell, its levels are less sure, since r²SCAN misplaces such a shell.", "Only its likeliest places were calculated, so a lower one may have been missed. Only the nearest neighbours are listed, so longer bonds may be left out. HSE06 often makes so wide a gap too narrow, by a few tenths of an eV or, in the widest, by over 2 eV, so levels may lie further from one edge or both than is given, and one just inside the true gap may be missed. The edges' error also passes into the formation energies of charged states, and of those with a shallow or localised carrier.", "The remaining notes are on the crystal's structure and ground state.", "Ho is calculated as trivalent, with its 4f electrons held in the core, so their moment and levels are left out. Its PAW file is pslibrary's, regenerated with an added f projector that was set by agreement with VASP.", "r²SCAN puts Cu's and Ag's filled d levels too high, so such a compound's gap is typically 0.6 to 1.1 eV too narrow, and can close."], "caution": "Some of these results are doubtful; see the notes after them.", "structure": {"cell": {"a": 13.345, "b": 3.925, "c": 6.225}, "sites": [["Ho", "4c", 0.1342, 0.25, 0.0009], ["Cu", "4c", 0.4562, 0.25, 0.1225], ["S", "4c", 0.2965, 0.25, 0.258], ["S", "4c", 0.4606, 0.25, 0.7452]], "relaxed_in": "r²SCAN", "starting_structure": "a measured one from the Crystallography Open Database"}, "values": {"host_band_gap_eV": 2.63, "stable_charges": [1, 0], "further_charges_may_be_stable": true, "transition_levels": [{"charges": "+1/0", "above_valence_band_eV": null, "below_conduction_band_eV": null}], "formation_energy_with_fermi_level_at_valence_band_top_eV": {"+1": -0.65, "0": null, "-1": 4.59}, "formation_energy_with_fermi_level_in_mid_gap_eV": 0.66, "growth_for_these_energies": {"favours_the_defect": "most", "chemical_potentials_from_elements_at_0_K_eV": {"Cu": 0.0}, "in_equilibrium_with": ["elemental Cu"]}, "opposite_growth": {"chemical_potentials_from_elements_at_0_K_eV": {"Cu": -0.26}, "in_equilibrium_with": ["solid Ho₂S₃ (structure by analogy)", "solid CuS from the Materials Project"], "adds_to_formation_energy_eV": 0.26}}, "ground_state": {"method": "r²SCAN", "program": "our DFT code", "energy_above_hull_meV_per_atom": 0, "magnetic_order_without_4f_moments": "none"}, "notes_on_the_results": {"notes": ["The level (+1/0) isn't settled: at a charge of 0, the search for a trapped electron found only one that has at most a quarter of its orbital on any one atom, and whose depth this method can't give. Whatever that state's energy, the charges +1 and −1 cross 2.62 eV above the valence-band top and 0.01 eV below the conduction-band bottom, so the donor level is at least that deep. It isn't known whether the defect can turn negative.", "At a charge of +1, it has 3 S at 2.24 to 2.27 Å.", "At a charge of −1 it or the atoms near it can rearrange, but the best such structure that was found misses being stable by 0.03 eV where it comes nearest: it has 3 S at 2.29 to 2.52 Å and 3 Cu at 2.56 to 2.59 Å.", "These further numbers aren't settled. A state at a charge of 0 isn't counted, since a carrier might trap itself more deeply. If it is counted, then by r²SCAN's own states, at +1, 0 and −1, (+1/0) lies 0.01 eV inside the conduction band. At a charge of 0 the search for a trapped electron found one that is bound by 0.17 eV, but only 12% of it lies on its leading atom. The distortion that traps the electron costs 0.46 eV, so that its light would peak at 2.00 eV.", "These numbers aren't settled, and are only for information. With the Fermi level at the valence-band top, the formation energy came out at 1.93 eV or less at a charge of 0. A bound isn't a run's energy, but that of the next charge with a weakly bound carrier added.", "With the Fermi level less than 0.65 eV above the valence-band top its energy is below zero, so it would form until it had pushed the Fermi level back."], "on_the_method": {"known_error": "This sort of defect wasn't checked systematically, but donors' levels deeper than 0.1 eV were 0.4 eV from measured ones on average, and anion vacancies' 0.6 eV; formation energies were 0.5 eV off for Schottky and Frenkel pairs, nearly all in halides, and a like calculation of neutral oxygen vacancies was 0.8 eV off."}}, "run_times": {"this_property": ["Our DFT code, r²SCAN single point (16 atoms, 30 k-points): 13 s on 4 vCPUs (AMD EPYC).", "Our DFT code, HSE06 single point with band energies (16 atoms, 30 k-points, bands at 4 k-points): 3.0 min on 16 vCPUs (AMD EPYC).", "Our DFT code, r²SCAN single point with band energies (16 atoms, 64 k-points, bands at 4 k-points): 20 s on 4 vCPUs (AMD EPYC).", "Our DFT code, r²SCAN DFPT Γ-point phonons, permittivity and Born charges with their ground state (16 atoms, 48 k-points, 384-point k-mesh for the field's response in a reduced basis): 8.2 min on 16 vCPUs (AMD EPYC).", "pydefect, finite-size charge corrections, 16 runs: 2 to 3 s each on 4 vCPUs, summing to 36 s.", "Its runs, timed or not, include those on the perfect crystal, and any on an element, but not those behind its hull of competing phases."]}}